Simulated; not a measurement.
{"formula": "SrPdV2O8", "space_group": "P-3m1", "property": "relaxed structure and formation energy", "method": {"name": "r²SCAN", "program": "dft", "known_error": "On oxides and halides in our tests, it missed measured formation enthalpies by 0.07 eV per atom and volumes by 1% on average. Its competing phases and elements may have used any of our builds. Put on one zero, their energies agreed within 0.13 meV per atom in nine of ten, but about one magnetic run in fifty ended in another state."}, "notes": ["A learned potential took the relaxation's first steps, and DFT finished it. No distortion of lower symmetry was looked for, except any that an order of spins or orbitals brings, so the crystal may be unstable against one.", "The hull is built from a list of measured and predicted phases of these elements, in the same method. Most of those were relaxed by a learned potential and then loosely by DFT, which in a few left the potential's cell as it was.", "In our tests the cohesive energies of 22 transition metals missed by 0.4 eV per atom on average, and a compound carries its elements' errors in proportion.", "A label such as O1 counts that element's sites, in the structure's order.", "Our list of phases has no other structure of this formula, so none was compared.", "In our tests on compounds of Rh, Ir, Pd, Pt or Au with oxygen or a halogen, the gap in r²SCAN was typically 30 to 50% narrower than HSE06's, which may itself be too wide."], "structure": {"cell": {"a": 5.498, "c": 6.756}, "sites": [["Sr", "1a", 0, 0, 0], ["Pd", "1b", 0, 0, 0.5], ["V", "2d", "1/3", "2/3", 0.2482], ["O", "2d", "1/3", "2/3", 0.0063], ["O", "6i", 0.1583, 0.8417, 0.3158]], "relaxed_in": "r²SCAN", "before_relaxation": {"source": "a calculated one from the Alexandria database", "space_group": "P-3m1", "cell": {"a": 5.607, "c": 6.847}, "sites": [["Sr", "1a", 0, 0, 0], ["Pd", "1b", 0, 0, 0.5], ["V", "2d", "1/3", "2/3", 0.2503], ["O", "2d", "1/3", "2/3", 0.0071], ["O", "6i", 0.1572, 0.8428, 0.3134]]}}, "values": {"formation_energy_eV_per_atom": -2.158, "energy_above_hull_meV_per_atom": 70, "cohesive_energy_eV_per_atom": 5.32, "band_gap_eV": 1.93, "gap_is_direct": false, "least_direct_gap_eV": 2.03, "density_g_per_cm3": 3.98, "volume_Å3_per_atom": 14.74, "magnetic_order": "none", "dimensions_of_bonding": 3, "is_polar": false, "nearest_neighbours_Å": {"V–O": 1.63, "Pd–O": 1.96, "Sr–O": 2.61}, "neighbours": {"Sr": "12 O (6 at 2.61 and 6 at 3.17 Å)", "Pd": "6 O at 1.96 Å [PdO₆ octahedron, angles 84 to 96°]", "V": "4 O (1 at 1.63 and 3 at 1.73 Å) [VO₄ tetrahedron, angles 105 to 113°]", "O1": "1 V at 1.63 Å and 3 Sr at 3.17 Å", "O2": "1 V at 1.73 Å, 1 Pd at 1.96 Å (V–O–Pd 156°) and 1 Sr at 2.61 Å"}, "shortest_distances_of_other_pairs_Å": {"Sr–Pd": 3.38, "Sr–V": 3.59, "Pd–V": 3.6}, "lowest_mixture_of_other_formulas": [{"formula": "SrV2O6", "space_group": "Pnma", "share_of_atoms": 0.75, "formation_energy_eV_per_atom": -2.821, "structure_is_from": "the Materials Project"}, {"formula": "PdO2", "space_group": "Pnnm", "share_of_atoms": 0.25, "formation_energy_eV_per_atom": -0.449, "structure_is_by_analogy": true}], "energy_above_that_mixture_meV_per_atom": 70}, "notes_on_the_results": {"notes": ["Through its 12 O, Sr shares faces with 2 Pd, and edges with 6 Sr and 6 V. Through its 6 O, Pd shares faces with 2 Sr, and corners with 6 V. Through its 4 O, V shares edges with 3 Sr, and corners with 3 Pd.", "The formation energy is relative to fcc Sr (ferromagnetic in r²SCAN, unlike the real metal; the moments lower that metal by about 8 meV per Sr atom), fcc Pd (ferromagnetic in r²SCAN, unlike the real metal; the moments lower that metal by about 10 meV per Pd atom), bcc V and O₂ molecules.", "No moments survive from a start with parallel spins.", "The band gap is indirect, from L to a point near k = (0.25, 0.25, 0). The least direct gap lies at M. Here k is in the reciprocal axes of the conventional cell."]}, "run_times": {"relaxation_and_ground_state": ["The learned potential PET-OMat, first guess at the structure, which DFT may not use (12 atoms): 15 s on 4 vCPUs (AMD EPYC).", "r²SCAN single point, 2 runs (12 atoms): 9 s (288 k-points) and 11 s (4×4×4 k-mesh, spin-polarised) on 4 vCPUs (AMD EPYC).", "r²SCAN relaxation (12 atoms, 4×4×4 k-mesh, 6 steps): 11 s on 4 vCPUs (AMD EPYC).", "r²SCAN single point with band energies, 2 runs (12 atoms, 72 k-points): 10 s (bands at 37 k-points) and 11 s (bands at 38 k-points) on 4 vCPUs (AMD EPYC).", "Together these used 4.5 vCPU-minutes."]}}